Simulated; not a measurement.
{"formula": "Sc2Mg3Au2Zn", "space_group": "P-4m2", "property": "plasma frequency and Fermi velocity", "method": {"name": "r²SCAN", "program": "The DFT code and BoltzTraP2 26.3.1", "known_error": "In our tests on 28 metals, its plasma frequencies missed the measured ones by 13% in the median and were mostly too high, most of all in the magnets Fe and FeSn, at 1.7 and 2.6 times the measured."}, "notes": ["BoltzTraP2 interpolated the bands from 144 irreducible k-points. The sums over the Fermi surface are at 300 K, without spin–orbit coupling. The plasma frequency is Drude's, unscreened. All electrons are taken to have one mean free path λ, which isn't calculated. Correlations that make electrons heavier are left out."], "structure": {"cell": {"a": 4.69, "c": 6.752}, "sites": [["Sc", "2g", 0, 0.5, 0.2637], ["Mg", "1a", 0, 0, 0], ["Mg", "2g", 0, 0.5, 0.7426], ["Au", "1b", 0.5, 0.5, 0], ["Au", "1d", 0, 0, 0.5], ["Zn", "1c", 0.5, 0.5, 0.5]], "relaxed_in": "r²SCAN", "starting_structure": "a calculated one from the Open Quantum Materials Database"}, "values": {"plasma_frequency_eV": 4.17, "rms_fermi_velocity_1e5_m_per_s": 5.07, "resistivity_times_mean_free_path_1e-16_ohm_m2": 15.8, "lowest_plasma_frequency_eV": 3.77, "highest_plasma_frequency_eV": 4.36, "resistivity_times_mean_free_path_along_best_axis_1e-16_ohm_m2": 14.4, "resistivity_times_mean_free_path_along_worst_axis_1e-16_ohm_m2": 19.4}, "ground_state": {"method": "r²SCAN", "program": "dft", "energy_above_hull_meV_per_atom": 49, "magnetic_order": "none"}, "notes_on_the_results": {"notes": ["The plasma frequency is 4.36 eV in the ab plane and 3.77 along c, with a root mean square of 4.17. On their own k-mesh, these sums have 0.48 states per eV and atom at the Fermi level.", "The resistivity times λ is 14.4 × 10⁻¹⁶ Ω m² in the ab plane and 19.4 along c, with a harmonic mean of 15.8."]}, "run_times": {"this_property": ["r²SCAN single point with band energies, 2 runs (8 atoms, 294 k-points): 16 s (bands at 60 k-points) and 20 s (bands at 144 k-points) on 4 vCPUs (AMD EPYC).", "r²SCAN single point with band energies (8 atoms, 294 k-points, bands at 320 k-points): 19 s on 16 vCPUs (AMD EPYC).", "BoltzTraP2, band interpolation and Boltzmann transport, 2 runs (8 atoms, 6 bands): 7 s (60 irreducible k-points) and 7 s (144 irreducible k-points) on 4 vCPUs (AMD EPYC).", "Together these used 8.4 vCPU-minutes."]}}